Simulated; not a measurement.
{"formula": "C9H14AgN5S3", "space_group": "P6_3/m", "property": "band gap", "method": {"name": "HSE06, without phonons or spin–orbit coupling, but for the values that name the coupling", "program": "dft"}, "values": {"band_gap_eV": 4.33, "gap_type": "direct", "valence_top_at": "Γ", "conduction_bottom_at": "Γ", "least_direct_gap_eV": 4.33, "band_gap_with_spin_orbit_eV": 4.29}, "structure": {"cell": {"a": 10.066, "c": 7.117}, "sites": [["Ag", "2b", 0, 0, 0], ["C", "6h", 0.1767, 0.3563, 0.25], ["C", "12i", 0.1761, 0.6236, 0.6425], ["N", "4f", "1/3", "2/3", 0.5752], ["N", "6h", 0.1549, 0.4607, 0.25], ["H", "4f", "1/3", "2/3", 0.0699], ["H", "12i", 0.0984, 0.5102, 0.5866], ["H", "12i", 0.148, 0.7066, 0.5847], ["S", "6h", 0.0027, 0.7903, 0.25]], "relaxed_in": "r²SCAN+rVV10", "starting_structure": "a measured one from the Crystallography Open Database"}, "ground_state": {"method": "r²SCAN+rVV10", "program": "dft", "energy_above_hull_meV_per_atom": 196, "band_gap_eV": 3.43, "magnetic_order": "none"}, "notes_on_the_results": {"notes": ["The gap with spin–orbit coupling is HSE06's, less the 0.04 eV that the coupling takes from the gap in r²SCAN on this structure."], "on_the_method": {"known_error": "In our tests on crystals other than halides to which it gave 4 to 6 eV, HSE06 missed 14 measured band gaps by 0.4 eV on average, nearly always too narrow, and 28 edges of absorption by as much, either way."}}, "run_times": {"this_property": ["HSE06 single point with band energies (64 atoms, 12 k-points, bands at 4 k-points): 58 s on 16 vCPUs (AMD EPYC).", "r²SCAN single point, 2 runs (64 atoms): 11 s (36 k-points) and 13 s (96 k-points) on 16 vCPUs (AMD EPYC).", "r²SCAN single point with band energies, 2 runs (64 atoms, 36 k-points): 7 s (bands at 3 k-points) and 20 s (bands at 28 k-points) on 16 vCPUs (AMD EPYC).", "r²SCAN+SOC single point with band energies (64 atoms, 36 k-points, with a search for the band edges over many further k-points): 35 s on 16 vCPUs (AMD EPYC).", "Together these used 38 vCPU-minutes.", "Of these, the runs added for a study of the band edges with spin–orbit coupling (methods run: r²SCAN, r²SCAN+SOC) used 23 vCPU-minutes.", "A calculation may also rest on runs that weren't added for it."]}}